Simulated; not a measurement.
{"formula": "Tl3Y3NpS8", "space_group": "R-3m", "property": "magnetic ground state among collinear orders", "method": {"name": "r²SCAN+rVV10", "program": "dft", "known_error": "On compounds of Ce, Yb and the actinides in our tests, it told rightly whether a magnet has a net moment or is an antiferromagnet in 29 of 41, and gave moments to 30 of 43 that have no magnetic order."}, "notes": ["The moments are spins alone, and a site's is that within a sphere whose radius is about 0.4 of its atom's shortest bond.", "The values with spin–orbit coupling rest on a further run, with no atom moved and the spins started along c. All the others leave it out. A small change in an actinide's spin doesn't show that the coupling matters little.", "A partly filled 5f shell has several states in r²SCAN, and a calculation can end in one that is up to 0.1 eV per atom above the lowest, with another gap and another ranking of the magnetic orders.", "The moments on neptunium are the spins alone, without the orbital moment, which opposes the spin and is usually as large or larger. The real moments on neptunium, and their order, may be quite different, or they may vanish.", "r²SCAN puts the filled 5f levels of neptunium too high and the empty ones too low, so the real gap may be much wider than r²SCAN's."], "caution": "Some of these results are doubtful; see the notes after them.", "values": {"magnetic_order": "antiferromagnetic", "kind_of_order_is_decided_in_this_method": true, "net_moment_μB_per_formula_unit": 0.0, "site_moments_μB": {"Np": [2.93, -2.93]}, "with_spin_orbit": {"sizes_of_spin_moments_μB": {"Np": 2.77}}, "without_it_on_the_same_k_points": {"sizes_of_spin_moments_μB": {"Np": 2.93}}, "list_of_orders": [{"order": "the ground state's order (spins opposed in 2/3 of the Np–Np pairs at 7.97 Å and 1/3 at 8.78 Å)", "energy_meV_per_magnetic_atom": -419}, {"order": "spins opposed in 2/3 of the Np–Np pairs at 7.97 Å and 2/3 at 8.78 Å", "energy_meV_per_magnetic_atom": -419}, {"order": "spins opposed in none of the Np–Np pairs at 7.97 Å and all at 8.78 Å", "energy_meV_per_magnetic_atom": 0.0}, {"order": "parallel spins", "energy_meV_per_magnetic_atom": 0}]}, "structure": {"cell": {"a": 7.977, "c": 22.415}, "sites": [["Tl", "9d", 0.5, 0, 0.5], ["Y", "9e", 0.5, 0, 0], ["Np", "3a", 0, 0, 0], ["S", "6c", 0, 0, 0.2671], ["S", "18h", 0.1641, 0.8359, 0.0656]], "relaxed_in": "r²SCAN+rVV10", "starting_structure": "a calculated one from the Alexandria database"}, "ground_state": {"method": "r²SCAN+rVV10", "program": "dft", "energy_above_hull_meV_per_atom": 19}, "notes_on_the_results": {"notes": ["By their coarse meshes of k-points, the list's energies can be several meV off.", "Spins are opposed in 2/3 of the Np–Np pairs at 7.98 Å and in 1/3 at 8.78 Å. The spins form alternating (101) layers, 6.6 Å apart. With its spins parallel, the net moment is 3.00 μB per formula unit, which counts the spin outside the spheres too.", "This is the lowest state found from seven collinear starts. The list's distances and energies, per Np, are from rougher runs with fewer k-points, on the structure relaxed from parallel spins. With the two compared states relaxed and with the full k-points, this state lies 0.5 meV per Np below parallel spins. The list leaves out the state without moments, which lies at +1780. In the list, the states at 0.0 and 0 are metals.", "The starting structure's symmetry leaves electrons in a partly filled degenerate level, which this order's lower symmetry splits. Parallel spins weren't found with the same distortion, so the small difference between the two may hold more than a coupling of the spins.", "Spin–orbit coupling, which the search of orders leaves out, splits an f shell's levels by itself, so the real crystal may gain nothing by distorting.", "The list's differences are far larger than the final runs', so its states probably have other fillings of the orbitals, and those differences aren't couplings of the spins."]}}